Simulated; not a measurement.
{"formula": "BaGa2TeO6", "space_group": "C2/c", "property": "Bader charges", "method": {"name": "r²SCAN, with Bader's analysis of the density", "program": "our DFT code", "known_error": "In our tests on over 100 crystals, our DFT code's and VASP's mean charges of an element differed by 0.01 e in the median, and by about 0.3 e at most, in perchlorates, where our DFT code's match a calculation with all the electrons."}, "notes": ["Sites are numbered by element in the order of the structure's list, and are given only where an element's atoms differ by 0.05 e or more.", "A Bader charge is not an oxidation state: in a salt it's usually smaller, and in an alloy it also counts how the atoms share the space.", "Our own script averages the atoms' charges, and gives any maximum of the density on a bond between two like atoms of a non-metal or metalloid to those atoms.", "The values leave out spin–orbit coupling.", "The remaining notes are on the crystal's structure and ground state.", "The gap in r²SCAN is typically 20 to 30% too narrow, by our tests."], "structure": {"cell": {"a": 10.801, "b": 10.043, "c": 6.039, "beta": 107.36}, "sites": [["Ba", "4e", 0, 0.1554, 0.25], ["Ga", "8f", 0.2222, 0.0924, 0.816], ["Te", "4e", 0, 0.6346, 0.25], ["O", "8f", 0.1098, 0.3542, 0.0951], ["O", "8f", 0.1155, 0.2403, 0.6821], ["O", "8f", 0.1705, 0.0149, 0.0518]], "relaxed_in": "r²SCAN", "starting_structure": "a calculated one from the Alexandria database"}, "values": {"mean_charges_e": {"Ba": 1.63, "Ga": 1.94, "Te": 2.43, "O": -1.32}, "charges_of_unlike_sites_e": {"O1": -1.31, "O2": -1.3, "O3": -1.36}, "mean_basin_volumes_Å3": {"Ba": 23.2, "Ga": 9.3, "Te": 17.7, "O": 16.1}}, "ground_state": {"method": "r²SCAN", "program": "our DFT code", "energy_above_hull_meV_per_atom": 74, "magnetic_order": "none"}, "run_times": {"this_property": ["Our DFT code, r²SCAN single point with Bader charges (20 atoms, 120 k-points): 12 s on 16 vCPUs (AMD EPYC)."]}}